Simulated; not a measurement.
{"material": "amorphous Si₀.₈Ga₀.₂O₁.₉ on 4H-SiC", "family": "amorphous insulators on GaN and silicon carbide", "design": {"channel": "4H-SiC", "host": "Si", "guest": "Ga", "share": 0.2, "nitrogen": 0}, "what": "one periodic stack of amorphous Si₀.₈Ga₀.₂O₁.₉ and 4H-SiC(0001), with two interfaces", "formula": "Ga8C120H24O88Si152", "method": "Quenched from the melt with the learned potential PET-MAD, and partly relaxed in r²SCAN with the channel's inner planes held. The barriers use this stack's line-up, HSE06 edges for the channel, and dielectric-dependent PBE0 edges for the vibrating glass. The channel is two mirrored halves, whose backs are capped with hydrogen and face each other across a gap.", "check_against_measurements": {"summary": "Barriers for holes were compared with 18 photoemission values from three groups, mostly of simple oxides on GaN. A change of insulator within one group's values was 0.63 eV off, against 1.03 eV for predicting no change, but among the metal oxides alone it was hardly better than predicting no change. Barriers for electrons failed the same check (1.6 eV off, no better than no change), and oxynitrides, the interface's own dipole and the other properties are unchecked.", "properties": {"barrier for holes": {"bar": "missed, with an error in a change of 0.63 eV, where 0.5 was allowed and predicting no change gives 1.03", "least_change_taken_as_resolved": "0.65 eV"}}, "failed": {"barrier for electrons": "an error in a change of 1.63 eV, against a bar of 0.50 and 1.60 for predicting no change"}}, "known_limit": "Against 12 measured cases on GaN and SiC, ten of this method's conduction edges were within about 0.8 eV, as often high as low. MgO's was about 3 eV too low, and that of an oxide of Al and Ti 1.5 eV too high. So a change in the barrier for electrons between insulators was no better than predicting none.", "caveats": ["By our own rule, a cell is partly crystallised if its cations' strongest Bragg peak is over half a perfect crystal's. Glassy ones have 0.15 to 0.4 of it, and some lie between.", "The hybrid's gaps of these glasses can miss those of real films by about 2 eV either way. Silica's is 9.9 eV against a measured 8.9 (Afanas'ev and Stesmans, 2000), and MgO's barriers on GaN are 2.3 eV for holes and 0.1 for electrons, against a measured 1.2 and 2.8 (Supardan and colleagues, 2019)."], "against_photoemission": "This very pair wasn't compared. In the check's SiO₂ on 4H-SiC, the insulator's conduction edge over the channel's valence edge is 0.13 eV above one group's measured value, and the barrier for holes is 0.88 eV above one group's measured value. This design may miss by another amount.", "quench_ps": 13.8, "partly_crystallised": false, "strongest_bragg_peak_of_the_cations": 0.174, "barriers_ev": {"electrons": 2.38, "holes": 2.702}, "r2scan_gap_at_one_k_point_ev": 2.415, "largest_force_left_ev_angstrom": 0.093, "structure_from_learned_potential": {"lattice_angstrom": [[9.228, 5.328, 0.0], [-9.228, 5.328, 0.0], [0.0, 0.0, 47.816]], "sites_fractional": [["Si", 0.9943, 0.4966, 0.5748], ["Si", 0.169, 0.8362, 0.5731], ["Si", 0.0007, 0.0052, 0.5747], ["Si", 0.1707, 0.3468, 0.5727], ["Si", 0.3453, 0.6751, 0.5743], ["Si", 0.3355, 0.1727, 0.5746], ["Si", 0.5038, 0.5016, 0.5717], ["Si", 0.6699, 0.8348, 0.5717], ["Si", 0.502, 0.0014, 0.5729], ["Si", 0.665, 0.3346, 0.5712], ["Si", 0.8355, 0.6703, 0.5717], ["Si", 0.8316, 0.1698, 0.5726], ["C", 0.1681, 0.6654, 0.5624], ["C", 0.335, 0.0043, 0.5609], ["C", 0.1672, 0.1724, 0.562], ["C", 0.3393, 0.5072, 0.5596], ["C", 0.5044, 0.8381, 0.559], ["C", 0.499, 0.3334, 0.5593], ["C", 0.6699, 0.6684, 0.5586], ["C", 0.8368, 0.005, 0.5607], ["C", 0.6658, 0.1677, 0.5591], ["C", 0.8345, 0.5033, 0.5597], ["C", 0.0023, 0.8392, 0.5604], ["C", 0.9992, 0.3358, 0.5598], ["Si", 0.1667, 0.6657, 0.5214], ["Si", 0.3339, 0.0011, 0.5209], ["Si", 0.1665, 0.1673, 0.5212], ["Si", 0.3344, 0.5018, 0.5204], ["Si", 0.5004, 0.8339, 0.5201], ["Si", 0.4994, 0.3328, 0.5202], ["Si", 0.667, 0.6666, 0.5198], ["Si", 0.8343, 0.0011, 0.5206], ["Si", 0.6662, 0.1662, 0.5201], ["Si", 0.8339, 0.5007, 0.5203], ["Si", 0.0002, 0.8348, 0.5205], ["Si", 0.9998, 0.334, 0.5205], ["C", 0.1667, 0.5, 0.5074], ["C", 0.3333, 0.8333, 0.5074], ["C", 0.1667, 1.0, 0.5074], ["C", 0.3333, 0.3333, 0.5074], ["C", 0.5, 0.6667, 0.5074], ["C", 0.5, 0.1667, 0.5074], ["C", 0.6667, 0.5, 0.5074], ["C", 0.8333, 0.8333, 0.5074], ["C", 0.6667, 1.0, 0.5074], ["C", 0.8333, 0.3333, 0.5074], ["C", 0.0, 0.6667, 0.5074], ["C", 0.0, 0.1667, 0.5074], ["Si", 0.1667, 0.5, 0.4678], ["Si", 0.3333, 0.8333, 0.4678], ["Si", 0.1667, 1.0, 0.4678], ["Si", 0.3333, 0.3333, 0.4678], ["Si", 0.5, 0.6667, 0.4678], ["Si", 0.5, 0.1667, 0.4678], ["Si", 0.6667, 0.5, 0.4678], ["Si", 0.8333, 0.8333, 0.4678], ["Si", 0.6667, 1.0, 0.4678], ["Si", 0.8333, 0.3333, 0.4678], ["Si", 0.0, 0.6667, 0.4678], ["Si", 0.0, 0.1667, 0.4678], ["C", 0.1667, 0.6667, 0.4546], ["C", 0.3333, 0.0, 0.4546], ["C", 0.1667, 0.1667, 0.4546], ["C", 0.3333, 0.5, 0.4546], ["C", 0.5, 0.8333, 0.4546], ["C", 0.5, 0.3333, 0.4546], ["C", 0.6667, 0.6667, 0.4546], ["C", 0.8333, 0.0, 0.4546], ["C", 0.6667, 0.1667, 0.4546], ["C", 0.8333, 0.5, 0.4546], ["C", 0.0, 0.8333, 0.4546], ["C", 0.0, 0.3333, 0.4546], ["Si", 0.1667, 0.6667, 0.4151], ["Si", 0.3333, 0.0, 0.4151], ["Si", 0.1667, 0.1667, 0.4151], ["Si", 0.3333, 0.5, 0.4151], ["Si", 0.5, 0.8333, 0.4151], ["Si", 0.5, 0.3333, 0.4151], ["Si", 0.6667, 0.6667, 0.4151], ["Si", 0.8333, 0.0, 0.4151], ["Si", 0.6667, 0.1667, 0.4151], ["Si", 0.8333, 0.5, 0.4151], ["Si", 0.0, 0.8333, 0.4151], ["Si", 0.0, 0.3333, 0.4151], ["C", 1.0, 0.5, 0.4021], ["C", 0.1667, 0.8333, 0.4021], ["C", 0.0, 0.0, 0.4021], ["C", 0.1667, 0.3333, 0.4021], ["C", 0.3333, 0.6667, 0.4021], ["C", 0.3333, 0.1667, 0.4021], ["C", 0.5, 0.5, 0.4021], ["C", 0.6667, 0.8333, 0.4021], ["C", 0.5, 1.0, 0.4021], ["C", 0.6667, 0.3333, 0.4021], ["C", 0.8333, 0.6667, 0.4021], ["C", 0.8333, 0.1667, 0.4021], ["Si", 1.0, 0.5, 0.3625], ["Si", 0.1667, 0.8333, 0.3625], ["Si", 0.0, 0.0, 0.3625], ["Si", 0.1667, 0.3333, 0.3625], ["Si", 0.3333, 0.6667, 0.3625], ["Si", 0.3333, 0.1667, 0.3625], ["Si", 0.5, 0.5, 0.3625], ["Si", 0.6667, 0.8333, 0.3625], ["Si", 0.5, 1.0, 0.3625], ["Si", 0.6667, 0.3333, 0.3625], ["Si", 0.8333, 0.6667, 0.3625], ["Si", 0.8333, 0.1667, 0.3625], ["C", 0.1667, 0.6667, 0.3493], ["C", 0.3333, 0.0, 0.3493], ["C", 0.1667, 0.1667, 0.3493], ["C", 0.3333, 0.5, 0.3493], ["C", 0.5, 0.8333, 0.3493], ["C", 0.5, 0.3333, 0.3493], ["C", 0.6667, 0.6667, 0.3493], ["C", 0.8333, 0.0, 0.3493], ["C", 0.6667, 0.1667, 0.3493], ["C", 0.8333, 0.5, 0.3493], ["C", 0.0, 0.8333, 0.3493], ["C", 0.0, 0.3333, 0.3493], ["H", 0.1667, 0.6667, 0.3269], ["H", 0.3333, 0.0, 0.3269], ["H", 0.1667, 0.1667, 0.3269], ["H", 0.3333, 0.5, 0.3269], ["H", 0.5, 0.8333, 0.3269], ["H", 0.5, 0.3333, 0.3269], ["H", 0.6667, 0.6667, 0.3269], ["H", 0.8333, 0.0, 0.3269], ["H", 0.6667, 0.1667, 0.3269], ["H", 0.8333, 0.5, 0.3269], ["H", 0.0, 0.8333, 0.3269], ["H", 0.0, 0.3333, 0.3269], ["Si", 0.002, 0.5041, 0.0067], ["Si", 0.168, 0.8373, 0.9983], ["Si", 0.0103, 0.0128, 0.9992], ["Si", 0.1663, 0.338, 0.0013], ["Si", 0.3365, 0.6736, 0.9973], ["Si", 0.3402, 0.1692, 0.0015], ["Si", 0.4945, 0.4949, 0.0], ["Si", 0.668, 0.8311, 0.9992], ["Si", 0.5069, 0.0028, 0.9978], ["Si", 0.6687, 0.3375, 0.0008], ["Si", 0.8328, 0.675, 0.9984], ["Si", 0.8289, 0.1653, 0.9998], ["C", 0.1693, 0.6705, 0.0127], ["C", 0.3375, 0.9997, 0.0123], ["C", 0.1734, 0.174, 0.014], ["C", 0.3329, 0.5055, 0.0125], ["C", 0.5036, 0.8363, 0.0121], ["C", 0.5037, 0.3362, 0.0145], ["C", 0.6639, 0.6641, 0.0128], ["C", 0.836, 0.0018, 0.0122], ["C", 0.667, 0.1695, 0.0132], ["C", 0.8359, 0.5077, 0.0125], ["C", 0.0017, 0.8394, 0.0116], ["C", 0.9962, 0.3334, 0.0135], ["Si", 0.1679, 0.668, 0.0529], ["Si", 0.3344, 0.9997, 0.0521], ["Si", 0.168, 0.1677, 0.053], ["Si", 0.334, 0.5016, 0.0523], ["Si", 0.5007, 0.8338, 0.0519], ["Si", 0.5004, 0.3337, 0.0532], ["Si", 0.666, 0.6663, 0.0524], ["Si", 0.8335, 0.9998, 0.0522], ["Si", 0.6657, 0.1661, 0.0526], ["Si", 0.8334, 0.5018, 0.0532], ["Si", 0.0002, 0.835, 0.0519], ["Si", 0.999, 0.3326, 0.0535], ["C", 0.1667, 0.5, 0.0657], ["C", 0.3333, 0.8333, 0.0657], ["C", 0.1667, 1.0, 0.0657], ["C", 0.3333, 0.3333, 0.0657], ["C", 0.5, 0.6667, 0.0657], ["C", 0.5, 0.1667, 0.0657], ["C", 0.6667, 0.5, 0.0657], ["C", 0.8333, 0.8333, 0.0657], ["C", 0.6667, 1.0, 0.0657], ["C", 0.8333, 0.3333, 0.0657], ["C", 0.0, 0.6667, 0.0657], ["C", 0.0, 0.1667, 0.0657], ["Si", 0.1667, 0.5, 0.1053], ["Si", 0.3333, 0.8333, 0.1053], ["Si", 0.1667, 1.0, 0.1053], ["Si", 0.3333, 0.3333, 0.1053], ["Si", 0.5, 0.6667, 0.1053], ["Si", 0.5, 0.1667, 0.1053], ["Si", 0.6667, 0.5, 0.1053], ["Si", 0.8333, 0.8333, 0.1053], ["Si", 0.6667, 1.0, 0.1053], ["Si", 0.8333, 0.3333, 0.1053], ["Si", 0.0, 0.6667, 0.1053], ["Si", 0.0, 0.1667, 0.1053], ["C", 0.1667, 0.6667, 0.1185], ["C", 0.3333, 0.0, 0.1185], ["C", 0.1667, 0.1667, 0.1185], ["C", 0.3333, 0.5, 0.1185], ["C", 0.5, 0.8333, 0.1185], ["C", 0.5, 0.3333, 0.1185], ["C", 0.6667, 0.6667, 0.1185], ["C", 0.8333, 0.0, 0.1185], ["C", 0.6667, 0.1667, 0.1185], ["C", 0.8333, 0.5, 0.1185], ["C", 0.0, 0.8333, 0.1185], ["C", 0.0, 0.3333, 0.1185], ["Si", 0.1667, 0.6667, 0.158], ["Si", 0.3333, 0.0, 0.158], ["Si", 0.1667, 0.1667, 0.158], ["Si", 0.3333, 0.5, 0.158], ["Si", 0.5, 0.8333, 0.158], ["Si", 0.5, 0.3333, 0.158], ["Si", 0.6667, 0.6667, 0.158], ["Si", 0.8333, 0.0, 0.158], ["Si", 0.6667, 0.1667, 0.158], ["Si", 0.8333, 0.5, 0.158], ["Si", 0.0, 0.8333, 0.158], ["Si", 0.0, 0.3333, 0.158], ["C", 1.0, 0.5, 0.171], ["C", 0.1667, 0.8333, 0.171], ["C", 0.0, 0.0, 0.171], ["C", 0.1667, 0.3333, 0.171], ["C", 0.3333, 0.6667, 0.171], ["C", 0.3333, 0.1667, 0.171], ["C", 0.5, 0.5, 0.171], ["C", 0.6667, 0.8333, 0.171], ["C", 0.5, 1.0, 0.171], ["C", 0.6667, 0.3333, 0.171], ["C", 0.8333, 0.6667, 0.171], ["C", 0.8333, 0.1667, 0.171], ["Si", 1.0, 0.5, 0.2106], ["Si", 0.1667, 0.8333, 0.2106], ["Si", 0.0, 0.0, 0.2106], ["Si", 0.1667, 0.3333, 0.2106], ["Si", 0.3333, 0.6667, 0.2106], ["Si", 0.3333, 0.1667, 0.2106], ["Si", 0.5, 0.5, 0.2106], ["Si", 0.6667, 0.8333, 0.2106], ["Si", 0.5, 1.0, 0.2106], ["Si", 0.6667, 0.3333, 0.2106], ["Si", 0.8333, 0.6667, 0.2106], ["Si", 0.8333, 0.1667, 0.2106], ["C", 0.1667, 0.6667, 0.2238], ["C", 0.3333, 0.0, 0.2238], ["C", 0.1667, 0.1667, 0.2238], ["C", 0.3333, 0.5, 0.2238], ["C", 0.5, 0.8333, 0.2238], ["C", 0.5, 0.3333, 0.2238], ["C", 0.6667, 0.6667, 0.2238], ["C", 0.8333, 0.0, 0.2238], ["C", 0.6667, 0.1667, 0.2238], ["C", 0.8333, 0.5, 0.2238], ["C", 0.0, 0.8333, 0.2238], ["C", 0.0, 0.3333, 0.2238], ["H", 0.1667, 0.6667, 0.2462], ["H", 0.3333, 0.0, 0.2462], ["H", 0.1667, 0.1667, 0.2462], ["H", 0.3333, 0.5, 0.2462], ["H", 0.5, 0.8333, 0.2462], ["H", 0.5, 0.3333, 0.2462], ["H", 0.6667, 0.6667, 0.2462], ["H", 0.8333, 0.0, 0.2462], ["H", 0.6667, 0.1667, 0.2462], ["H", 0.8333, 0.5, 0.2462], ["H", 0.0, 0.8333, 0.2462], ["H", 0.0, 0.3333, 0.2462], ["Si", 0.4591, 0.8526, 0.6282], ["O", 0.7399, 0.8347, 0.8144], ["Si", 0.333, 0.2265, 0.6415], ["O", 0.3353, 0.6906, 0.9641], ["O", 0.2938, 0.8785, 0.9097], ["O", 0.6718, 0.3279, 0.6052], ["O", 0.7756, 0.4154, 0.7362], ["O", 0.5156, 0.6363, 0.7886], ["O", 0.6669, 0.8342, 0.701], ["Si", 0.0118, 0.4555, 0.8504], ["O", 0.005, 0.7904, 0.6623], ["O", 0.4565, 0.7612, 0.7367], ["O", 0.1317, 0.0681, 0.8379], ["Ga", 0.2938, 0.4513, 0.8566], ["O", 0.599, 0.2112, 0.701], ["O", 0.2564, 0.2659, 0.9305], ["Si", 0.682, 0.3566, 0.9334], ["Si", 0.184, 0.3906, 0.6391], ["Si", 0.3434, 0.5173, 0.7866], ["O", 0.3616, 0.18, 0.968], ["O", 0.3928, 0.6714, 0.6852], ["Si", 0.8636, 0.0133, 0.9094], ["O", 0.3208, 0.4123, 0.76], ["O", 0.9313, 0.7915, 0.8397], ["O", 0.7065, 0.9931, 0.9188], ["O", 0.3838, 0.7043, 0.6081], ["Si", 0.6513, 0.7979, 0.7854], ["O", 0.4695, 0.4631, 0.9664], ["O", 0.6861, 0.2144, 0.9241], ["Si", 0.9731, 0.5813, 0.9073], ["O", 0.5264, 0.336, 0.9249], ["O", 0.4326, 0.3292, 0.8457], ["O", 0.8684, 0.8805, 0.9248], ["O", 0.6618, 0.3081, 0.837], ["Si", 0.1482, 0.0747, 0.7215], ["O", 0.1874, 0.9697, 0.7025], ["O", 0.6765, 0.8251, 0.6051], ["Si", 0.8029, 0.3157, 0.6204], ["O", 0.3253, 0.8141, 0.6493], ["O", 0.0154, 0.7467, 0.8996], ["Ga", 0.0104, 0.8098, 0.6261], ["O", 0.8688, 0.9736, 0.6598], ["O", 0.3149, 0.916, 0.7619], ["O", 0.1825, 0.5305, 0.8492], ["Si", 0.2418, 0.9967, 0.7771], ["Si", 0.7008, 0.8548, 0.6661], ["O", 0.6731, 0.8173, 0.9651], ["O", 0.5927, 0.1456, 0.7549], ["O", 0.5365, 0.0108, 0.9635], ["O", 0.8148, 0.5015, 0.9221], ["O", 0.5, 0.9885, 0.6073], ["Si", 0.6308, 0.3019, 0.672], ["Si", 0.0801, 0.8045, 0.6924], ["Ga", 0.3025, 0.2351, 0.8187], ["Si", 0.4054, 0.3161, 0.9468], ["O", 0.1936, 0.869, 0.856], ["Si", 0.1019, 0.1996, 0.9463], ["O", 0.7561, 0.1951, 0.7988], ["O", 0.2675, 0.6148, 0.7836], ["O", 0.0402, 0.0519, 0.9658], ["Ga", 0.24, 0.7531, 0.9398], ["O", 0.7066, 0.4726, 0.6794], ["O", 0.5173, 0.5005, 0.6054], ["Ga", 0.3722, 0.789, 0.7668], ["O", 0.4865, 0.5389, 0.7165], ["O", 0.9858, 0.0359, 0.7139], ["O", 0.2608, 0.248, 0.7152], ["Ga", 0.6563, 0.6592, 0.6218], ["O", 0.8374, 0.6802, 0.6072], ["O", 0.1371, 0.3309, 0.968], ["O", 0.9527, 0.463, 0.609], ["O", 0.8096, 0.0992, 0.7508], ["Ga", 0.8106, 0.5487, 0.7104], ["Si", 0.6169, 0.2714, 0.7333], ["Si", 0.8034, 0.307, 0.8247], ["O", 0.6703, 0.6963, 0.6579], ["O", 0.5933, 0.897, 0.65], ["Si", 0.6075, 0.4186, 0.8465], ["O", 0.6446, 0.4845, 0.878], ["Si", 0.0954, 0.1067, 0.8712], ["O", 0.9964, 0.9956, 0.6111], ["O", 0.921, 0.028, 0.8774], ["O", 0.5865, 0.9167, 0.7824], ["Si", 0.4971, 0.6955, 0.7114], ["O", 0.6822, 0.3543, 0.9675], ["O", 0.9844, 0.1679, 0.9228], ["O", 0.0348, 0.2384, 0.6456], ["O", 0.0884, 0.5797, 0.9286], ["O", 0.1607, 0.0301, 0.8914], ["O", 0.9336, 0.4783, 0.8217], ["O", 0.1587, 0.7048, 0.6916], ["O", 0.8157, 0.1573, 0.9658], ["Si", 0.0146, 0.0788, 0.6432], ["O", 0.959, 0.5009, 0.8781], ["Si", 0.6812, 0.0869, 0.9428], ["O", 0.4744, 0.2411, 0.6565], ["Si", 0.7608, 0.7338, 0.8374], ["O", 0.9489, 0.7282, 0.7149], ["O", 0.8986, 0.2754, 0.8478], ["Si", 0.746, 0.7513, 0.9432], ["O", 0.3207, 0.3711, 0.6478], ["O", 0.1553, 0.0377, 0.7541], ["O", 0.1708, 0.2754, 0.8706], ["O", 0.1686, 0.8337, 0.9652], ["O", 0.8171, 0.6814, 0.9645], ["Ga", 0.8227, 0.9557, 0.7335], ["Si", 0.098, 0.8943, 0.8329], ["O", 0.7449, 0.8087, 0.7582], ["Si", 0.2601, 0.677, 0.6704], ["O", 0.1635, 0.8373, 0.6068], ["Si", 0.1721, 0.8817, 0.8903], ["O", 0.1312, 0.8854, 0.8007], ["O", 0.3377, 0.1887, 0.6085], ["O", 0.4349, 0.5582, 0.8808], ["O", 0.1708, 0.0947, 0.6518], ["O", 0.1758, 0.5218, 0.6538], ["O", 0.2884, 0.4045, 0.8135], ["O", 0.8199, 0.1828, 0.6068], ["O", 0.6314, 0.6404, 0.9208], ["O", 0.501, 0.3238, 0.74], ["Si", 0.6908, 0.094, 0.7717], ["O", 0.1816, 0.3919, 0.6053], ["Si", 0.599, 0.6047, 0.8876], ["Si", 0.3911, 0.3816, 0.7327], ["O", 0.6777, 0.5651, 0.8269], ["O", 0.3501, 0.1464, 0.793], ["O", 0.7512, 0.2862, 0.6525], ["O", 0.7011, 0.7456, 0.8679]]}, "structure_after_r2scan": {"lattice_angstrom": [[9.228, 5.328, 0.0], [-9.228, 5.328, 0.0], [0.0, 0.0, 47.816]], "sites_fractional": [["Si", 0.9921, 0.4932, 0.5748], ["Si", 0.1671, 0.8334, 0.5733], ["Si", 0.9982, 0.0011, 0.5747], ["Si", 0.1681, 0.3417, 0.5727], ["Si", 0.3419, 0.671, 0.5742], ["Si", 0.3332, 0.1687, 0.5746], ["Si", 0.5006, 0.4979, 0.5719], ["Si", 0.6673, 0.8313, 0.572], ["Si", 0.4995, 0.9972, 0.5733], ["Si", 0.6626, 0.3314, 0.5714], ["Si", 0.833, 0.6666, 0.5716], ["Si", 0.8296, 0.167, 0.5726], ["C", 0.1659, 0.6629, 0.5625], ["C", 0.3334, 0.0012, 0.561], ["C", 0.1652, 0.1687, 0.562], ["C", 0.3361, 0.5033, 0.5597], ["C", 0.5021, 0.8348, 0.5591], ["C", 0.4968, 0.3303, 0.5594], ["C", 0.6674, 0.6653, 0.5587], ["C", 0.8343, 0.0019, 0.5608], ["C", 0.6633, 0.1644, 0.5593], ["C", 0.8323, 0.5001, 0.5597], ["C", 0.0003, 0.8358, 0.5605], ["C", 0.9978, 0.3329, 0.5599], ["Si", 0.1663, 0.665, 0.5215], ["Si", 0.3338, 0.0007, 0.521], ["Si", 0.166, 0.1667, 0.5212], ["Si", 0.334, 0.5012, 0.5205], ["Si", 0.5002, 0.8335, 0.5203], ["Si", 0.4991, 0.3322, 0.5203], ["Si", 0.6666, 0.6661, 0.5199], ["Si", 0.8339, 0.0007, 0.5208], ["Si", 0.6656, 0.1655, 0.5202], ["Si", 0.8335, 0.5001, 0.5203], ["Si", 1.0, 0.8342, 0.5206], ["Si", 0.9995, 0.3336, 0.5206], ["C", 0.1667, 0.5, 0.5074], ["C", 0.3333, 0.8333, 0.5074], ["C", 0.1667, 1.0, 0.5074], ["C", 0.3333, 0.3333, 0.5074], ["C", 0.5, 0.6667, 0.5074], ["C", 0.5, 0.1667, 0.5074], ["C", 0.6667, 0.5, 0.5074], ["C", 0.8333, 0.8333, 0.5074], ["C", 0.6667, 1.0, 0.5074], ["C", 0.8333, 0.3333, 0.5074], ["C", 0.0, 0.6667, 0.5074], ["C", 0.0, 0.1667, 0.5074], ["Si", 0.1667, 0.5, 0.4678], ["Si", 0.3333, 0.8333, 0.4678], ["Si", 0.1667, 1.0, 0.4678], ["Si", 0.3333, 0.3333, 0.4678], ["Si", 0.5, 0.6667, 0.4678], ["Si", 0.5, 0.1667, 0.4678], ["Si", 0.6667, 0.5, 0.4678], ["Si", 0.8333, 0.8333, 0.4678], ["Si", 0.6667, 1.0, 0.4678], ["Si", 0.8333, 0.3333, 0.4678], ["Si", 0.0, 0.6667, 0.4678], ["Si", 0.0, 0.1667, 0.4678], ["C", 0.1667, 0.6667, 0.4546], ["C", 0.3333, 0.0, 0.4546], ["C", 0.1667, 0.1667, 0.4546], ["C", 0.3333, 0.5, 0.4546], ["C", 0.5, 0.8333, 0.4546], ["C", 0.5, 0.3333, 0.4546], ["C", 0.6667, 0.6667, 0.4546], ["C", 0.8333, 0.0, 0.4546], ["C", 0.6667, 0.1667, 0.4546], ["C", 0.8333, 0.5, 0.4546], ["C", 0.0, 0.8333, 0.4546], ["C", 0.0, 0.3333, 0.4546], ["Si", 0.1667, 0.6667, 0.4151], ["Si", 0.3333, 0.0, 0.4151], ["Si", 0.1667, 0.1667, 0.4151], ["Si", 0.3333, 0.5, 0.4151], ["Si", 0.5, 0.8333, 0.4151], ["Si", 0.5, 0.3333, 0.4151], ["Si", 0.6667, 0.6667, 0.4151], ["Si", 0.8333, 0.0, 0.4151], ["Si", 0.6667, 0.1667, 0.4151], ["Si", 0.8333, 0.5, 0.4151], ["Si", 0.0, 0.8333, 0.4151], ["Si", 0.0, 0.3333, 0.4151], ["C", 1.0, 0.5, 0.4021], ["C", 0.1667, 0.8333, 0.4021], ["C", 0.0, 0.0, 0.4021], ["C", 0.1667, 0.3333, 0.4021], ["C", 0.3333, 0.6667, 0.4021], ["C", 0.3333, 0.1667, 0.4021], ["C", 0.5, 0.5, 0.4021], ["C", 0.6667, 0.8333, 0.4021], ["C", 0.5, 1.0, 0.4021], ["C", 0.6667, 0.3333, 0.4021], ["C", 0.8333, 0.6667, 0.4021], ["C", 0.8333, 0.1667, 0.4021], ["Si", 1.0, 0.5, 0.3625], ["Si", 0.1667, 0.8333, 0.3625], ["Si", 0.0, 0.0, 0.3625], ["Si", 0.1667, 0.3333, 0.3625], ["Si", 0.3333, 0.6667, 0.3625], ["Si", 0.3333, 0.1667, 0.3625], ["Si", 0.5, 0.5, 0.3625], ["Si", 0.6667, 0.8333, 0.3625], ["Si", 0.5, 1.0, 0.3625], ["Si", 0.6667, 0.3333, 0.3625], ["Si", 0.8333, 0.6667, 0.3625], ["Si", 0.8333, 0.1667, 0.3625], ["C", 0.1667, 0.6667, 0.3493], ["C", 0.3333, 0.0, 0.3493], ["C", 0.1667, 0.1667, 0.3493], ["C", 0.3333, 0.5, 0.3493], ["C", 0.5, 0.8333, 0.3493], ["C", 0.5, 0.3333, 0.3493], ["C", 0.6667, 0.6667, 0.3493], ["C", 0.8333, 0.0, 0.3493], ["C", 0.6667, 0.1667, 0.3493], ["C", 0.8333, 0.5, 0.3493], ["C", 0.0, 0.8333, 0.3493], ["C", 0.0, 0.3333, 0.3493], ["H", 0.1667, 0.6667, 0.3269], ["H", 0.3333, 0.0, 0.3269], ["H", 0.1667, 0.1667, 0.3269], ["H", 0.3333, 0.5, 0.3269], ["H", 0.5, 0.8333, 0.3269], ["H", 0.5, 0.3333, 0.3269], ["H", 0.6667, 0.6667, 0.3269], ["H", 0.8333, 0.0, 0.3269], ["H", 0.6667, 0.1667, 0.3269], ["H", 0.8333, 0.5, 0.3269], ["H", 0.0, 0.8333, 0.3269], ["H", 0.0, 0.3333, 0.3269], ["Si", 0.0011, 0.5021, 0.0065], ["Si", 0.1661, 0.8341, 0.9983], ["Si", 0.0087, 0.0099, 0.9992], ["Si", 0.1647, 0.3353, 0.0012], ["Si", 0.3352, 0.6705, 0.9977], ["Si", 0.3388, 0.1669, 0.0015], ["Si", 0.4931, 0.4923, 0.0001], ["Si", 0.6667, 0.8283, 0.9991], ["Si", 0.5055, 0.0, 0.998], ["Si", 0.6675, 0.3346, 0.0009], ["Si", 0.8313, 0.6717, 0.9986], ["Si", 0.8276, 0.1628, 0.9998], ["C", 0.1682, 0.6683, 0.013], ["C", 0.336, 0.9975, 0.0122], ["C", 0.1721, 0.1716, 0.014], ["C", 0.3317, 0.5026, 0.0126], ["C", 0.5028, 0.8339, 0.0121], ["C", 0.5027, 0.3339, 0.0145], ["C", 0.6626, 0.6617, 0.0129], ["C", 0.8349, 0.9994, 0.0121], ["C", 0.666, 0.1673, 0.0133], ["C", 0.8349, 0.5053, 0.0125], ["C", 0.0004, 0.837, 0.0117], ["C", 0.9951, 0.3315, 0.0135], ["Si", 0.1675, 0.6673, 0.0529], ["Si", 0.3342, 0.9993, 0.052], ["Si", 0.168, 0.1675, 0.0529], ["Si", 0.3337, 0.501, 0.0522], ["Si", 0.5007, 0.8333, 0.0518], ["Si", 0.5003, 0.3333, 0.0531], ["Si", 0.6656, 0.6657, 0.0523], ["Si", 0.8331, 0.9992, 0.052], ["Si", 0.6654, 0.1657, 0.0525], ["Si", 0.8333, 0.5014, 0.0531], ["Si", 0.9999, 0.8345, 0.0518], ["Si", 0.9987, 0.3324, 0.0534], ["C", 0.1667, 0.5, 0.0657], ["C", 0.3333, 0.8333, 0.0657], ["C", 0.1667, 1.0, 0.0657], ["C", 0.3333, 0.3333, 0.0657], ["C", 0.5, 0.6667, 0.0657], ["C", 0.5, 0.1667, 0.0657], ["C", 0.6667, 0.5, 0.0657], ["C", 0.8333, 0.8333, 0.0657], ["C", 0.6667, 1.0, 0.0657], ["C", 0.8333, 0.3333, 0.0657], ["C", 0.0, 0.6667, 0.0657], ["C", 0.0, 0.1667, 0.0657], ["Si", 0.1667, 0.5, 0.1053], ["Si", 0.3333, 0.8333, 0.1053], ["Si", 0.1667, 1.0, 0.1053], ["Si", 0.3333, 0.3333, 0.1053], ["Si", 0.5, 0.6667, 0.1053], ["Si", 0.5, 0.1667, 0.1053], ["Si", 0.6667, 0.5, 0.1053], ["Si", 0.8333, 0.8333, 0.1053], ["Si", 0.6667, 1.0, 0.1053], ["Si", 0.8333, 0.3333, 0.1053], ["Si", 0.0, 0.6667, 0.1053], ["Si", 0.0, 0.1667, 0.1053], ["C", 0.1667, 0.6667, 0.1185], ["C", 0.3333, 0.0, 0.1185], ["C", 0.1667, 0.1667, 0.1185], ["C", 0.3333, 0.5, 0.1185], ["C", 0.5, 0.8333, 0.1185], ["C", 0.5, 0.3333, 0.1185], ["C", 0.6667, 0.6667, 0.1185], ["C", 0.8333, 0.0, 0.1185], ["C", 0.6667, 0.1667, 0.1185], ["C", 0.8333, 0.5, 0.1185], ["C", 0.0, 0.8333, 0.1185], ["C", 0.0, 0.3333, 0.1185], ["Si", 0.1667, 0.6667, 0.158], ["Si", 0.3333, 0.0, 0.158], ["Si", 0.1667, 0.1667, 0.158], ["Si", 0.3333, 0.5, 0.158], ["Si", 0.5, 0.8333, 0.158], ["Si", 0.5, 0.3333, 0.158], ["Si", 0.6667, 0.6667, 0.158], ["Si", 0.8333, 0.0, 0.158], ["Si", 0.6667, 0.1667, 0.158], ["Si", 0.8333, 0.5, 0.158], ["Si", 0.0, 0.8333, 0.158], ["Si", 0.0, 0.3333, 0.158], ["C", 1.0, 0.5, 0.171], ["C", 0.1667, 0.8333, 0.171], ["C", 0.0, 0.0, 0.171], ["C", 0.1667, 0.3333, 0.171], ["C", 0.3333, 0.6667, 0.171], ["C", 0.3333, 0.1667, 0.171], ["C", 0.5, 0.5, 0.171], ["C", 0.6667, 0.8333, 0.171], ["C", 0.5, 1.0, 0.171], ["C", 0.6667, 0.3333, 0.171], ["C", 0.8333, 0.6667, 0.171], ["C", 0.8333, 0.1667, 0.171], ["Si", 1.0, 0.5, 0.2106], ["Si", 0.1667, 0.8333, 0.2106], ["Si", 0.0, 0.0, 0.2106], ["Si", 0.1667, 0.3333, 0.2106], ["Si", 0.3333, 0.6667, 0.2106], ["Si", 0.3333, 0.1667, 0.2106], ["Si", 0.5, 0.5, 0.2106], ["Si", 0.6667, 0.8333, 0.2106], ["Si", 0.5, 1.0, 0.2106], ["Si", 0.6667, 0.3333, 0.2106], ["Si", 0.8333, 0.6667, 0.2106], ["Si", 0.8333, 0.1667, 0.2106], ["C", 0.1667, 0.6667, 0.2238], ["C", 0.3333, 0.0, 0.2238], ["C", 0.1667, 0.1667, 0.2238], ["C", 0.3333, 0.5, 0.2238], ["C", 0.5, 0.8333, 0.2238], ["C", 0.5, 0.3333, 0.2238], ["C", 0.6667, 0.6667, 0.2238], ["C", 0.8333, 0.0, 0.2238], ["C", 0.6667, 0.1667, 0.2238], ["C", 0.8333, 0.5, 0.2238], ["C", 0.0, 0.8333, 0.2238], ["C", 0.0, 0.3333, 0.2238], ["H", 0.1667, 0.6667, 0.2462], ["H", 0.3333, 0.0, 0.2462], ["H", 0.1667, 0.1667, 0.2462], ["H", 0.3333, 0.5, 0.2462], ["H", 0.5, 0.8333, 0.2462], ["H", 0.5, 0.3333, 0.2462], ["H", 0.6667, 0.6667, 0.2462], ["H", 0.8333, 0.0, 0.2462], ["H", 0.6667, 0.1667, 0.2462], ["H", 0.8333, 0.5, 0.2462], ["H", 0.0, 0.8333, 0.2462], ["H", 0.0, 0.3333, 0.2462], ["Si", 0.4541, 0.8426, 0.6284], ["O", 0.7364, 0.8138, 0.8141], ["Si", 0.3266, 0.2111, 0.6417], ["O", 0.3326, 0.6845, 0.9645], ["O", 0.2924, 0.8679, 0.9102], ["O", 0.6691, 0.3242, 0.6054], ["O", 0.7682, 0.3932, 0.7368], ["O", 0.5082, 0.615, 0.7893], ["O", 0.6584, 0.8149, 0.7014], ["Si", 0.007, 0.4393, 0.8506], ["O", 0.9948, 0.7719, 0.6621], ["O", 0.4479, 0.7394, 0.7373], ["O", 0.1251, 0.0498, 0.8383], ["Ga", 0.2891, 0.4353, 0.8569], ["O", 0.5937, 0.1908, 0.7011], ["O", 0.2539, 0.2614, 0.9305], ["Si", 0.6788, 0.3494, 0.9335], ["Si", 0.179, 0.376, 0.6393], ["Si", 0.3364, 0.495, 0.7871], ["O", 0.3596, 0.1765, 0.968], ["O", 0.3845, 0.6548, 0.6856], ["Si", 0.8609, 0.0054, 0.9096], ["O", 0.3147, 0.3889, 0.7608], ["O", 0.9267, 0.7718, 0.8405], ["O", 0.7045, 0.9865, 0.9191], ["O", 0.3793, 0.6961, 0.608], ["Si", 0.644, 0.776, 0.7856], ["O", 0.4663, 0.4587, 0.9664], ["O", 0.6803, 0.206, 0.924], ["Si", 0.971, 0.5693, 0.9073], ["O", 0.5239, 0.3309, 0.9251], ["O", 0.4284, 0.3083, 0.8461], ["O", 0.8661, 0.8735, 0.9252], ["O", 0.6584, 0.2895, 0.8378], ["Si", 0.1387, 0.0522, 0.7218], ["O", 0.178, 0.949, 0.7025], ["O", 0.6728, 0.819, 0.6054], ["Si", 0.7999, 0.3116, 0.6204], ["O", 0.32, 0.8013, 0.6497], ["O", 0.0135, 0.7348, 0.8997], ["Ga", 0.0068, 0.7998, 0.6262], ["O", 0.8621, 0.9586, 0.66], ["O", 0.3079, 0.8941, 0.7627], ["O", 0.1779, 0.5143, 0.8496], ["Si", 0.234, 0.9752, 0.7774], ["Si", 0.6936, 0.8394, 0.6665], ["O", 0.6702, 0.8108, 0.9651], ["O", 0.5857, 0.1239, 0.7553], ["O", 0.5347, 0.0052, 0.9637], ["O", 0.8133, 0.4928, 0.9222], ["O", 0.496, 0.98, 0.6078], ["Si", 0.623, 0.285, 0.6725], ["Si", 0.0693, 0.7842, 0.6922], ["Ga", 0.2973, 0.2153, 0.8193], ["Si", 0.4027, 0.3122, 0.9468], ["O", 0.1916, 0.8554, 0.8565], ["Si", 0.0995, 0.1947, 0.9463], ["O", 0.7493, 0.1739, 0.7995], ["O", 0.2593, 0.5913, 0.7841], ["O", 0.0389, 0.0477, 0.9658], ["Ga", 0.2352, 0.7431, 0.9404], ["O", 0.6943, 0.4539, 0.6808], ["O", 0.5126, 0.4951, 0.6055], ["Ga", 0.3636, 0.7659, 0.7676], ["O", 0.4754, 0.5171, 0.7168], ["O", 0.9763, 0.0138, 0.7144], ["O", 0.2512, 0.2257, 0.7157], ["Ga", 0.6537, 0.6528, 0.6215], ["O", 0.8342, 0.6744, 0.6071], ["O", 0.133, 0.3253, 0.968], ["O", 0.9496, 0.4594, 0.6091], ["O", 0.8015, 0.0757, 0.7515], ["Ga", 0.8024, 0.5279, 0.7115], ["Si", 0.6097, 0.2493, 0.7335], ["Si", 0.7989, 0.2876, 0.8251], ["O", 0.6625, 0.6818, 0.6578], ["O", 0.5865, 0.8834, 0.6506], ["Si", 0.6029, 0.3995, 0.8471], ["O", 0.6404, 0.4685, 0.8784], ["Si", 0.0907, 0.0909, 0.8713], ["O", 0.9915, 0.9879, 0.611], ["O", 0.9167, 0.0147, 0.8777], ["O", 0.5791, 0.8949, 0.783], ["Si", 0.4874, 0.6746, 0.7117], ["O", 0.6808, 0.3487, 0.9675], ["O", 0.9816, 0.1607, 0.9227], ["O", 0.0296, 0.225, 0.6463], ["O", 0.0859, 0.5686, 0.9289], ["O", 0.1571, 0.0169, 0.8919], ["O", 0.9285, 0.4588, 0.8218], ["O", 0.1476, 0.6846, 0.6912], ["O", 0.8132, 0.1531, 0.9657], ["Si", 0.0082, 0.0654, 0.6433], ["O", 0.9551, 0.487, 0.8783], ["Si", 0.6786, 0.0807, 0.9429], ["O", 0.4665, 0.2227, 0.6569], ["Si", 0.7565, 0.7141, 0.8374], ["O", 0.9392, 0.7086, 0.715], ["O", 0.895, 0.2588, 0.8485], ["Si", 0.7427, 0.7438, 0.9434], ["O", 0.3148, 0.3556, 0.6484], ["O", 0.1462, 0.0134, 0.7543], ["O", 0.1667, 0.2595, 0.8707], ["O", 0.1633, 0.8248, 0.9653], ["O", 0.8139, 0.675, 0.9646], ["Ga", 0.8115, 0.9323, 0.7334], ["Si", 0.0929, 0.8765, 0.8335], ["O", 0.7344, 0.7848, 0.7581], ["Si", 0.2539, 0.6624, 0.6704], ["O", 0.1619, 0.8346, 0.6071], ["Si", 0.1707, 0.8699, 0.8907], ["O", 0.1245, 0.8654, 0.8013], ["O", 0.3337, 0.1791, 0.6086], ["O", 0.4304, 0.5399, 0.8812], ["O", 0.164, 0.0787, 0.6518], ["O", 0.1709, 0.5078, 0.6537], ["O", 0.2831, 0.3844, 0.8143], ["O", 0.8174, 0.1797, 0.6068], ["O", 0.6298, 0.6319, 0.9208], ["O", 0.4932, 0.3014, 0.7399], ["Si", 0.6831, 0.0722, 0.7723], ["O", 0.1767, 0.3788, 0.6057], ["Si", 0.5954, 0.5897, 0.8878], ["Si", 0.3828, 0.3592, 0.733], ["O", 0.6729, 0.545, 0.8273], ["O", 0.3417, 0.1256, 0.7933], ["O", 0.747, 0.2781, 0.6525], ["O", 0.6958, 0.7287, 0.8676]]}, "definitions": "The barrier for holes is the channel's valence edge less the insulator's, and that for electrons is the insulator's conduction edge less the channel's. By our own rule, the glass's valence edge passes over one filled level for every 20 anions, which in oxides usually puts it 0.2 to 0.7 eV under the highest, and with nitrogen can put it further. Its conduction edge passes over up to as many empty levels that are spread over fewer than ten atoms.", "run_times": ["r²SCAN and HSE06 on the channel's crystal (8 atoms): 8 s on 16 vCPUs (Intel Xeon).", "melt, quench and vibrations of the glass with PET-MAD, 6 runs (116 atoms): 928 to 2,333 s each on 4 vCPUs (AMD EPYC, Intel Xeon).", "r²SCAN relaxation of the glass in the DFT code, 6 runs (116 atoms): 116 to 770 s each on 16 vCPUs (AMD EPYC, Intel Xeon).", "levels of the glass in the DFT code, once with HSE06 and twice with dielectric-dependent PBE0, 6 runs (116 atoms): 387 to 1,150 s each on 16 vCPUs (AMD EPYC, Intel Xeon).", "melt and quench of the insulator on the channel with PET-MAD, 10 runs (296 atoms): 733 to 2,081 s each on 16 vCPUs (AMD EPYC, Intel Xeon).", "r²SCAN relaxation of the stack in the DFT code, 10 runs (392 atoms): 234 to 680 s each on 16 vCPUs (Intel Xeon)."]}